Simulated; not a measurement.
{"step": "NO* → N* + O*", "face": "Mo(111)", "about": "Part of a network of reactions for the thermal atomic layer deposition of Mo on itself. The slab was cut from the crystal at rev-vdW-DF2's lattice (a = 3.149 Å), and is 9.7 Å thick, with its lowest 50% of atoms held. In rev-vdW-DF2 its surface energy is 8% above that of the lowest face that was tried, (110). In rev-vdW-DF2's tests of this slab with Cl, CO and an adatom, a finer k-mesh than the energies' moved an energy of adsorption by up to 0.03 eV (1.5%), a wider cell (where the site was the same) by 0.010 eV (0.6%), and more held layers by 0.06 eV (3.7%), where the percentages are of those energies' mean size.", "method": "Plane-wave PAW DFT in our DFT code. rev-vdW-DF2 made the structures and vibrations, from starts that learned potentials proposed, and r²SCAN+rVV10, optB88-vdW and RPBE are single points on those structures. optB88-vdW is close kin to rev-vdW-DF2, so their agreement shows little, and RPBE has no dispersion, so it binds large fragments too weakly. A star marks what is adsorbed. Each fragment is alone in its cell on a clean face, where a film that grows is crowded and rough. Energies are electronic, with no zero-point energy unless they say so. The slab is Mo84, with its lowest 42 atoms held, in a cell of 1.20 nm² by 25 Å, with a dipole correction. Its k-mesh is 2×2 shifted for structures and 3×3 shifted for energies, which are extrapolated from a Gaussian smearing of 0.2 eV. Each energy had a search for lower electronic states. rev-vdW-DF2's also tested for a magnet, and the other methods have spin only where it found one. Wavenumbers are with the slab held still, so by the reduced mass the stretch of a bond to one of its atoms is too low, by up to about half where that atom is much the lighter. Reactants and products are each at their lowest found, and apart, from runs that aren't among those timed here. Atoms count as bonded within 1.22 times the sum of their covalent radii plus 0.1 Å, and hollows of different stacking aren't told apart.", "search": "The learned potential PET-MAD began 18 scans and 40 guesses with the bonds half made, and refined the lowest, which it also tried at 24 other places. Another learned potential climbed from 32 copies of the lowest tops. DFT tried 4 of the lowest paths, and a lower one may exist. Moves between sites and conformers are taken to be faster than the step. One calculator jumped between all these structures, which is the likely cause of any warning on its trajectory's energy.", "known_errors": ["Against 15 barriers of small molecules on Ru, Rh, Ir and NiAl, derived from measurements (three are those of functionals that match molecular beams, one of them RPBE), the mean absolute error was 0.41 eV (46% of the mean size) in rev-vdW-DF2, 0.50 (55%) in r²SCAN+rVV10, 0.35 (39%) in optB88-vdW and 0.16 (18%) in RPBE. On average rev-vdW-DF2 put the 7 from the gas 0.56 eV (77%) too low, the 5 splittings on the surface 0.29 eV (31%) too low and the 3 recombinations 0.28 eV (22%) too high. In rev-vdW-DF2, 29 differences between them of over 0.2 eV (0.87 on average) were 58% off, and 86% had the right sign. So rev-vdW-DF2 missed our pass mark (0.2 eV and 25%, with differences under 50% off and 85% right in sign). RPBE met it. Trends between faces are barely tested. No measured case had a halogen, a precursor or a large ligand, or was on Mo or a silicide.", "A random 162 steps were searched again on PET-MAD alone, about three times as hard and from another seed. In rev-vdW-DF2 its top was over 0.1 eV lower (about 14% of a typical barrier) in 24, and that much higher in 11. Only 10 of the lower ones were converged saddles that lead to the products, and those were at most 0.5 eV lower.", "As a test of the program alone, VASP made r²SCAN+rVV10 single points on the same structures for 1099 steps of smaller fragments without spin. Its barriers differed from our DFT code's by a mean 0.004 eV (0.6% of their mean size), and by at most 0.03."], "outcome": "The top is a saddle that was converged on DFT's forces, with a negative curvature along its mode. DFT relaxations from its two sides gave the structures before and after it. Those could stop at 0.05 eV/Å, so either may be a shelf and no true minimum.", "top_above_the_reactants_eV": {"rev-vdW-DF2": 0.11, "r²SCAN+rVV10": 0.16, "optB88-vdW": 0.09, "RPBE": 0.09, "range": "0.07 eV, 62% of their mean size (0.07 eV without RPBE)"}, "reaction_energy_eV": {"rev-vdW-DF2": -2.73, "r²SCAN+rVV10": -2.89, "optB88-vdW": -2.76, "RPBE": -2.48, "range": "0.41 eV, 15% of their mean size (0.16 eV without RPBE)", "signs": "agree"}, "rates": {"about": "By transition-state theory, at kT/h over the highest in free energy of the top and the two sides, with no tunnelling, diffusion or count of equivalent paths. Where two fragments meet, a constant is per site, and is to be multiplied by both coverages. The adsorbate's atoms vibrate harmonically on a rigid slab, with imaginary modes and those under 50 cm⁻¹ raised to that, which understates the entropy of what is loosely bound.", "°C": [200, 300, 400], "forward": {"rev-vdW-DF2_zero_point_change_to_the_top_eV": -0.03, "rev-vdW-DF2_prefactor_over_the_top_at_300_°C_per_s": "7.1e+12", "log10_rate_constant_per_s": {"rev-vdW-DF2": [12.0, 12.2, 12.3], "r²SCAN+rVV10": [11.5, 11.7, 11.9], "optB88-vdW": [12.2, 12.4, 12.5], "RPBE": [12.1, 12.3, 12.4], "range": [0.7, 0.7, 0.6], "range_without_RPBE": [0.7, 0.7, 0.6]}}, "backward": {"rev-vdW-DF2_zero_point_change_to_the_top_eV": -0.02, "rev-vdW-DF2_prefactor_over_the_top_at_300_°C_per_s": "9.2e+12", "log10_rate_constant_per_s": {"rev-vdW-DF2": [-17.1, -11.8, -8.1], "r²SCAN+rVV10": [-19.3, -13.6, -9.7], "optB88-vdW": [-17.1, -11.9, -8.1], "RPBE": [-14.3, -9.5, -6.1], "range": [5.0, 4.1, 3.6], "range_without_RPBE": [2.2, 1.8, 1.6]}}}, "in_rev-vdW-DF2": {"apart": {"NO*": "N to 4 Mo; O to 1 Mo", "N*": "N to 4 Mo", "O*": "O to 4 Mo"}, "along_the_path": {"before": {"eV_against_the_top_on_the_structures_mesh": -0.1, "parting_N1–O2_Å": 1.42, "bonded": "N to 4 Mo; O to 1 Mo"}, "top": {"eV_against_the_top_on_the_structures_mesh": 0.0, "parting_N1–O2_Å": 1.64, "bonded": "N to 4 Mo; O to 1 Mo"}, "after": {"eV_against_the_top_on_the_structures_mesh": -2.3, "parting_N1–O2_Å": 3.15, "bonded": "N to 4 Mo; O to 1 Mo"}}, "at_the_top": {"bonds_to_the_slab_Å": {"N1–Mo(s)": [2.04, 2.09, 2.1, 2.26], "O2–Mo(s)": [1.9]}, "own_bonds_Å": {"N1–O2": 1.64}, "bader_charge_e": -1.57, "bader_charges_e": {"N1": -0.9, "O2": -0.67}, "work_function_eV": {"clean": 4.27, "with_it": 4.52}, "d_band_centre_of_the_bonded_atoms_when_clean_eV": -0.17, "largest_move_of_a_slab_atom_Å": 0.19, "wavenumbers_cm-1": "464i 163 338 421 492 619", "structure_Å": "N1 0.00 0.00 0.43; O2 -0.92 0.62 1.64; Mo(s) -0.78 -0.78 -1.33; Mo(s) 1.04 1.31 -0.73; Mo(s) 1.63 -1.26 0.04; Mo(s) -1.63 1.54 0.14"}}, "run_times": ["a search for a fragment's poses with the learned potential PET-MAD (86 atoms): 162 s on 16 vCPUs (AMD EPYC).", "a search for a step's saddles with the learned potential PET-MAD (86 atoms): 1,170 s on 16 vCPUs (Intel Xeon).", "rev-vdW-DF2 search for a saddle and its ends in our DFT code, with the learned potential PET-MAD choosing the steps, 2 runs (86 atoms): 526 to 1,436 s each on 16 vCPUs (AMD EPYC).", "rev-vdW-DF2 relaxation of a slab in our DFT code (84 atoms): 71 s on 16 vCPUs (Intel Xeon).", "rev-vdW-DF2 single point on a slab in our DFT code, with a search for lower electronic states, 3 runs (84 to 86 atoms): 55 to 929 s each on 16 vCPUs (AMD EPYC, Intel Xeon).", "r²SCAN+rVV10 single point on a slab in our DFT code, with a search for lower electronic states, 2 runs (84 to 86 atoms): 183 to 309 s each on 16 vCPUs (AMD EPYC).", "optB88-vdW single point on a slab in our DFT code, with a search for lower electronic states, 2 runs (84 to 86 atoms): 76 to 81 s each on 16 vCPUs (AMD EPYC, Intel Xeon).", "RPBE single point on a slab in our DFT code, with a search for lower electronic states, 2 runs (84 to 86 atoms): 75 to 168 s each on 16 vCPUs (AMD EPYC, Intel Xeon).", "searches for saddles and their ends with a learned potential, and not DFT (86 atoms): 16 s on one shared H100.", "rev-vdW-DF2 force constants of an adsorbate by finite differences in our DFT code (86 atoms): 767 s on 16 vCPUs (Intel Xeon)."]}